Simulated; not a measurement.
{"formula": "Sc8Rh2Al", "space_group": "Imm2", "property": "plasma frequency and Fermi velocity", "method": {"name": "r²SCAN", "program": "The DFT code and BoltzTraP2 26.3.1", "known_error": "In our tests on 28 metals, its plasma frequencies missed the measured ones by 13% in the median and were mostly too high, most of all in the magnets Fe and FeSn, at 1.7 and 2.6 times the measured."}, "notes": ["BoltzTraP2 interpolated the bands from 159 irreducible k-points. The sums over the Fermi surface are at 300 K, without spin–orbit coupling. The plasma frequency is Drude's, unscreened. All electrons are taken to have one mean free path λ, which isn't calculated. Correlations that make electrons heavier are left out."], "structure": {"cell": {"a": 4.86, "b": 14.727, "c": 6.444}, "sites": [["Sc", "2a", 0, 0, 0], ["Sc", "2b", 0, 0.5, 0.2265], ["Sc", "4d", 0, 0.1679, 0.6398], ["Sc", "4d", 0, 0.2095, 0.1057], ["Sc", "4d", 0, 0.3909, 0.7862], ["Rh", "4d", 0, 0.3298, 0.4034], ["Al", "2a", 0, 0, 0.43]], "relaxed_in": "r²SCAN", "starting_structure": "a calculated one from the Alexandria database"}, "values": {"plasma_frequency_eV": 1.84, "rms_fermi_velocity_1e5_m_per_s": 2.01, "resistivity_times_mean_free_path_1e-16_ohm_m2": 31.1, "lowest_plasma_frequency_eV": 1.64, "highest_plasma_frequency_eV": 2.07, "resistivity_times_mean_free_path_along_best_axis_1e-16_ohm_m2": 26.1, "resistivity_times_mean_free_path_along_worst_axis_1e-16_ohm_m2": 38.0}, "ground_state": {"method": "r²SCAN", "program": "dft", "energy_above_hull_meV_per_atom": 60, "magnetic_order": "none"}, "notes_on_the_results": {"notes": ["The plasma frequency is 2.07 eV along c, 1.78 along a and 1.64 along b, with a root mean square of 1.84. On their own k-mesh, these sums have 0.67 states per eV and atom at the Fermi level.", "The resistivity times λ is 26.1 × 10⁻¹⁶ Ω m² along c, 31.4 along a and 38.0 along b, with a harmonic mean of 31.1."]}, "run_times": {"this_property": ["r²SCAN single point with band energies, 3 runs (11 atoms, 200 k-points): from 11 s (bands at 65 k-points) to 32 s (bands at 320 k-points) on 16 vCPUs (AMD EPYC), summing to 61 s.", "BoltzTraP2, band interpolation and Boltzmann transport, 2 runs (11 atoms, 7 bands): 3 s (65 irreducible k-points) and 3 s (159 irreducible k-points) on 4 vCPUs (AMD EPYC).", "Together these used 17 vCPU-minutes."]}}